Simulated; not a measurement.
{"formula": "Ca3IrO6", "space_group": "P2_1/c", "property": "Mössbauer parameters", "of": {"nucleus": "193Ir"}, "method": {"name": "r²SCAN", "program": "dft", "known_error": "These runs use the DFT code's usual PAW data, as the ground state did."}, "notes": ["The hyperfine field rests on the calculated magnetic order, leaves out its orbital and dipolar parts, which can be as large, and isn't given as a value. It has hardly been tested at this nucleus, and may be several times off.", "Spin–orbit coupling is left out, which can move the gradients at and beside Ir. In our tests it moved some heavy elements' by next to nothing, and Bi's in Bi₂Se₃ by over half.", "The gradients are those of the magnetic state, whose order, uneven filling of the orbitals or slight distortion can give a site a gradient or an asymmetry that the structure's symmetry forbids.", "The gradient at Ir depends on how its open d shell is filled, which spin–orbit coupling, left out here, can change. In our tests on four salts of Fe with nearly degenerate d orbitals, the splittings were mostly 1.6 to 3 times too large.", "A range runs over a site's atoms, which the magnetic state makes differ.", "The remaining notes are on the crystal's structure and ground state.", "The magnetic orders were compared without spin–orbit coupling, which is strong on Ir, and can change which is lowest.", "r²SCAN can choose the wrong magnetic order, or give one to a crystal that really has none."], "caution": "The crystal's structure or ground state is in some doubt; see the notes after the results.", "values": {"sites": {"Ir": {"isomer_shift_mm_per_s": 0.96, "quadrupole_splitting_mm_per_s": {"from": -0.57, "to": -0.48}, "Vzz_1e21_V_per_m2": {"from": -3.45, "to": -2.92}, "asymmetry": 0.66, "contact_hyperfine_field_T": null}}}, "structure": {"cell": {"a": 5.518, "b": 5.807, "c": 9.688, "beta": 124.67}, "sites": [["Ca", "2a", 0, 0, 0], ["Ca", "4e", 0.2636, 0.0617, 0.7456], ["Ir", "2d", 0.5, 0, 0.5], ["O", "4e", 0.1586, 0.0515, 0.2738], ["O", "4e", 0.2679, 0.6779, 0.0519], ["O", "4e", 0.4003, 0.2235, 0.0694]], "relaxed_in": "r²SCAN", "starting_structure": "a calculated one from the Open Quantum Materials Database"}, "ground_state": {"method": "r²SCAN", "program": "dft", "energy_above_hull_meV_per_atom": 0, "magnetic_order": "antiferromagnetic"}, "notes_on_the_results": {"notes": ["The parameters are for atoms at rest. Velocities are for the γ ray of 73 keV. The splitting has the sign of eQVzz, for the ground level's tabulated quadrupole moment Q of +751 mb (Stone, IAEA, INDC(NDS)-0833, 2021).", "At Ir the calculation gives a contact hyperfine field of size 91.6 T.", "By Löwdin's projections in the DFT code, Ir's d orbitals hold 6.51 electrons, and dxy + dx²−y² − (dxz + dyz)/2 − dz² is +0.01, with z along the axis of Vzz. These counts move charge from anions to cations, so they compare only between sites with like neighbours, and to about 0.03 electron. A positive imbalance makes Vzz more positive, but uneven p orbitals, which aren't counted, often outweigh it.", "The isomer shift is against Ir metal, from the density at the nucleus by a straight line that is fitted to the measured shifts of 7 sites. So few sites make the known error itself unsure, and five of them are complex ions, which we calculated in salts of our own choice.", "The remaining notes are on the crystal's structure and ground state.", "Without a U, the gap in r²SCAN of a compound with moments on an open d shell can be several times too narrow."]}, "run_times": {"this_property": ["r²SCAN single point with electric field gradients (40 atoms, 96 k-points, spin-polarised): 2.4 min on 16 vCPUs (Intel Xeon).", "r²SCAN single point (40 atoms, 96 k-points, spin-polarised): 86 s on 16 vCPUs (AMD EPYC).", "Together these used 61 vCPU-minutes."]}}